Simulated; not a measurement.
{"film": "amorphous Si₄O₅N₂", "guest": "Na", "method": "Plane-wave PAW DFT in our DFT code, at Γ, in fixed periodic cells with one added atom of the guest. Many starts were proposed by a learned potential, and r²SCAN found every structure here, with a cutoff of 330 eV, coarse grids and a held total spin. Energies are single points at those structures, with a free spin and the program's search for lower electronic states, in r²SCAN, r²SCAN+rVV10 and PBEsol at 570 eV, and in HSE06 and DD-PBE0 at 510 eV. (The cutoffs are smooth, and the program's warnings quote their upper ends, 10% higher.) Another method may prefer another site, spin or path than r²SCAN's. DD-PBE0 is PBE0 with 1/ε∞ of exact exchange, here 0.39. A full shell with a wide gap was tested for a magnetic state only in r²SCAN. There is no spin–orbit coupling, and no thermal or zero-point term. A cell's highest filled and lowest empty Kohn–Sham levels are given where they lie at the guest, shifted for its images, which can put them outside the gap.", "cells": "The film is modelled by 6 periodic cells, with no surface, which were chosen from 32 for a low energy, a wide gap and few dangling bonds. First learned NEP potentials quenched them from the melt at a median rate of about 4 K/ps and a chosen density, with springs against gas molecules, and the learned PET-MAD-S 1.6 annealed those. r²SCAN, in an earlier build of our DFT code, then aged each by keeping whichever of over 100 local disturbances lowered it, and r²SCAN+rVV10 relaxed it to zero stress. This record uses 2 of them.", "check_against_measurements": "We found no measured energy of solution or charge level to check these against. Ten ions' bonds in silica, two silicate glasses and As₂Se₃ were a mean of 3.7% from those in X-ray absorption, and mostly too long, which missed our mark of 3%. The measured ions have compensating charges nearby, which these lack, and six are in a glass of another composition.", "known_errors": "Cells scatter by a median 0.14 eV, and in 10 trials another seed's first search moved the stablest energy by a mean of 0.15 eV (each about 6% of a typical one), and at worst by 0.65 eV. In cells four times as large, 9 energies at charge +1 moved by a mean of 0.02 eV (about 1%), 16 at +2 by 0.10 eV (2%), and 10 at higher charges by 0.25 eV (5%), and at worst by 0.53 eV. About a tenth of charged sites have a potential that is centred away from the guest, and can be further off. VASP's r²SCAN, at the same structures, differed from 21 energies of solution by a mean of 0.04 eV (1.5%). A search twice as hard found a site over 0.1 eV lower for 16 of 81 charges, and ended that much higher for 3. Real films have rarer and deeper sites, and other defects, than a few small cells do, and their density may differ.", "film_alone": {"atoms_in_a_cell": {"N": 20, "O": 50, "Si": 40}, "density_g_per_cm3": 2.5, "r²SCAN_permittivity_at_Γ_as_a_median_of_three_cells": {"static": 4.71, "optical": 2.55}, "gap_at_Γ_eV": {"r²SCAN": 4.7, "r²SCAN+rVV10": 4.6, "PBEsol": 4.09, "HSE06": 5.65, "DD-PBE0": 7.7}}, "definitions": "An energy of solution is that of moving one atom from its own crystal (bcc Na, relaxed in each semilocal method on a dense mesh), or from the vacuum, to the lowest site found in a cell. Any electrons go to or from the middle of that method's gap. A real contact sets another Fermi level, and each eV higher adds the charge × 1 eV, so a negative energy needn't mean that the metal dissolves. A charge is the whole cell's, and needn't be the guest's oxidation state. Its images are corrected by Kumagai and Oba's scheme. Charges from 0 to +1 were tried. A learned potential relaxed over 100 starts in a cell, in its voids and its bonds, and at each charge r²SCAN relaxed the lowest few and some others. In cell 2 r²SCAN also started from low sites found there for Ca. The guest replaces no atom, so a slow reaction with the film could end lower. A charge has values only if r²SCAN leaves no loose electron, hole or spin in the film in at least half of the cells, though the film's own bonds may take up or give a pair of electrons. A level under 0 or over the gap lies in a band. Two of the film's atoms count as bonded up to 0.33 Å over their covalent radii's sum, unless both are Si, Ge, B or P and they share two or more N, O or C neighbours. A bond is listed as broken or made only if their distance also changes by over 0.5 Å, and a metal's contacts with metals, Si or Ge aren't listed.", "stablest_charge_at_mid-gap": {"r²SCAN": "+1", "r²SCAN+rVV10": "+1", "PBEsol": "+1", "HSE06": "+1", "DD-PBE0": "+1"}, "its_mean_energy_of_solution_eV": {"from_its_crystal": {"r²SCAN": -1.45, "r²SCAN+rVV10": -1.59, "PBEsol": -1.39}, "from_the_free_atom": {"r²SCAN": -2.53, "r²SCAN+rVV10": -2.72, "PBEsol": -2.54, "HSE06": -2.53, "DD-PBE0": -2.66}}, "references'_moments_μB": {"the_free_atom": 1.0}, "mean_charge_levels_over_the_valence_edge_eV": {"r²SCAN": {"+1/0": 2.73}, "r²SCAN+rVV10": {"+1/0": 2.71}, "PBEsol": {"+1/0": 2.76}, "HSE06": {"+1/0": 3.53}, "DD-PBE0": {"+1/0": 4.65}}, "methods_agree_on": {"the_stablest_charge": true, "the_sign_from_its_crystal": true, "the_sign_from_the_free_atom": true}, "by_charge": {"0": {"mean_from_its_crystal_eV": {"r²SCAN": -1.07, "r²SCAN+rVV10": -1.18, "PBEsol": -0.67}, "mean_from_the_free_atom_eV": {"r²SCAN": -2.15, "r²SCAN+rVV10": -2.31, "PBEsol": -1.83, "HSE06": -1.82, "DD-PBE0": -1.86}, "r²SCAN_lowest_sites": {"cell 1": {"from_its_crystal_eV": -1.1, "film's_bonds_changed": {"broken": {"Si–N": 1, "Si–O": 1}, "made": {"Si–O": 1}}, "neighbours_Å": "N 2.32, O 2.44, O 2.58, N 2.77", "guest's_Bader_charge_e": 0.91, "cell's_moment_μB": 1.0, "atoms_within_3.6_Å_of_the_guest_xyz": "N -0.53 -2.16 0.66; O -0.02 -0.33 2.42; O -2.40 0.83 -0.45; N -0.82 0.72 -2.55; O 2.53 1.46 0.76; Si -0.57 -1.88 2.29; Si -2.50 0.91 -2.09; N 0.36 -2.16 -2.69; Si -0.34 -0.77 -3.40; Si 0.93 0.51 3.38; O 1.05 1.99 2.77"}, "cell 2": {"from_its_crystal_eV": -1.05, "film's_bonds_changed": {"broken": {"Si–N": 1}}, "neighbours_Å": "N 2.32, O 2.46, O 2.58, O 2.63, O 2.70", "guest's_Bader_charge_e": 0.9, "cell's_moment_μB": 1.0, "highest_filled_level": {"over_the_film's_valence_edge_eV": 0.67, "share_on_the_guest": 0.0}, "lowest_empty_level": {"over_the_film's_valence_edge_eV": 3.41, "share_on_the_guest": 0.01}, "atoms_within_3.6_Å_of_the_guest_xyz": "N -2.15 0.65 -0.56; O 1.82 -0.93 1.38; O 0.81 1.23 2.12; O 1.12 2.37 -0.18; O 1.52 -2.10 -0.75; O -1.42 -2.64 0.88; Si 1.92 0.16 2.58; Si 1.17 2.68 1.42; Si 2.67 -1.94 0.41; Si -3.27 -0.58 -0.44; N -0.25 -1.83 -2.85; Si -2.31 1.84 -1.69; O -0.91 2.11 -2.57; Si 1.37 -2.26 -2.36"}}}, "+1": {"mean_from_its_crystal_eV": {"r²SCAN": -1.45, "r²SCAN+rVV10": -1.59, "PBEsol": -1.39}, "mean_from_the_free_atom_eV": {"r²SCAN": -2.53, "r²SCAN+rVV10": -2.72, "PBEsol": -2.54, "HSE06": -2.53, "DD-PBE0": -2.66}, "r²SCAN_lowest_sites": {"cell 1": {"from_its_crystal_eV": -1.62, "charge_correction_in_that_eV": 0.38, "film's_bonds_changed": "none", "neighbours_Å": "N 2.47, O 2.47, O 2.60, N 2.87, O 2.88", "guest's_Bader_charge_e": 0.92, "cell's_moment_μB": 0, "atoms_within_3.6_Å_of_the_guest_xyz": "N -1.07 -2.08 0.78; O 0.19 -0.58 2.40; O -2.40 0.83 -0.57; N -0.88 0.54 -2.67; O 2.50 1.22 0.78; Si -0.55 -2.03 2.44; Si -2.54 0.77 -2.21; O 1.05 1.82 2.77; Si -2.70 -1.74 1.49; Si 1.04 0.34 3.40"}, "cell 2": {"from_its_crystal_eV": -1.29, "charge_correction_in_that_eV": 0.4, "film's_bonds_changed": "none", "neighbours_Å": "O 2.50, O 2.55, O 2.59, O 2.75", "guest's_Bader_charge_e": 0.94, "cell's_moment_μB": 0, "atoms_within_3.6_Å_of_the_guest_xyz": "O 0.29 0.89 2.32; O -1.37 -2.14 -0.24; O 1.85 -0.86 1.59; O 1.12 -2.31 -0.99; O -0.28 1.03 -2.84; Si -0.17 -3.22 -0.58; Si 1.34 -0.17 3.00; N -2.08 2.08 1.79; Si -1.08 1.44 3.04; O -2.14 -0.63 -2.78"}}}}, "notes_on_the_results": {"doubts": ["At charge 0 in cell 1, in r²SCAN, r²SCAN+rVV10, PBEsol, HSE06 and DD-PBE0, much of the spin lies in the film, away from the guest."]}, "run_times": ["the guest's starting places, by geometry alone, 2 runs: 14 to 17 s each on 4 vCPUs (Intel Xeon).", "relaxations with a learned potential, and not DFT, 8 runs (111 atoms): 7 to 33 s each on one shared H100.", "relaxations at each charge, in r²SCAN at the searches' cutoff, in our DFT code, 2 runs (111 atoms): 469 to 929 s each on 8 vCPUs (AMD EPYC).", "relaxations at each charge, in r²SCAN at the searches' cutoff, in our DFT code, 3 runs (111 atoms): 47 to 157 s each on 4 vCPUs (AMD EPYC, AMD EPYC 9755).", "single points in r²SCAN, then r²SCAN+rVV10, then PBEsol, with the search for lower states, in our DFT code, 6 runs (110 to 111 atoms): 59 to 262 s each on 8 vCPUs (AMD EPYC, Intel Xeon).", "single points in HSE06, then DD-PBE0, with the search for lower states, in our DFT code, 6 runs (110 to 111 atoms): 13 to 33 s each on one H200.", "relaxations of the film with the guest taken out, in r²SCAN at the searches' cutoff, in our DFT code, 2 runs (110 atoms): 94 to 196 s each on 4 vCPUs (AMD EPYC).", "the free atom in r²SCAN, in our DFT code (1 atoms): 24 s on 8 vCPUs (AMD EPYC).", "the free atom in r²SCAN+rVV10, in our DFT code (1 atoms): 30 s on 8 vCPUs (AMD EPYC).", "the free atom in PBEsol, in our DFT code (1 atoms): 10 s on 8 vCPUs (AMD EPYC).", "the free atom in HSE06, in our DFT code (1 atoms): 23 s on 8 vCPUs (AMD EPYC).", "the free atom in DD-PBE0, in our DFT code (1 atoms): 28 s on 8 vCPUs (AMD EPYC).", "the guest's own crystal, relaxed in r²SCAN, in our DFT code (1 atoms): 10 s on 8 vCPUs (AMD EPYC).", "the guest's own crystal, relaxed in r²SCAN+rVV10, in our DFT code (1 atoms): 10 s on 8 vCPUs (AMD EPYC).", "the guest's own crystal, relaxed in PBEsol, in our DFT code (1 atoms): 8 s on 8 vCPUs (AMD EPYC)."]}